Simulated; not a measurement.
{"formula": "MnAu", "space_group": "P4/mmm", "property": "phonon-limited electrical resistivity", "method": {"name": "Harmonic phonons and their coupling to each spin's electrons by linear response in PBEsol, without spin–orbit coupling, and then the Boltzmann equation with the spins held in the ground state's order, whose result our own script scales to the converged plasma energies", "program": "dft", "known_error": "It leaves out magnons and disorder of the spins, and in our tests it gave 0.24 to 0.79 times the measured resistivities of seven magnets that are ordered at 300 K, and Fe's current a polarisation of 21%, against 77% measured in a film (arXiv:2412.20531)."}, "notes": ["The mesh of phonons stands for a supercell 11 Å wide.", "The resistivity that is given without an axis is the inverse of the conductivity's mean over directions, any mean free path is a mean too, and each plasma energy a root mean square.", "Magnons and disorder of the spins are left out. They add to the resistivity and mix the two spins' currents, the more so the nearer the ordering temperature is, which isn't calculated here. Spin–orbit coupling, which mixes the spins, is left out too, and may matter with Au.", "A magnet's phonons are interpolated plainly, with no correction from the mesh for the Fermi surface, which can put λ a fifth or more off.", "These numbers are for spins that are held in order, which can itself make directions differ. If the real crystal orders only below 300 K, or not at all, then at 300 K its current isn't polarised, and any disordered moments may scatter more than the phonons do.", "It's in PBEsol since we don't run r²SCAN's linear response on magnets.", "The remaining notes are on the crystal's structure and ground state.", "r²SCAN can give a metal moments that are too large, or that the real one lacks, and can choose the wrong order.", "r²SCAN's large moments on Mn made several metals' volumes over 5% too large in our tests."], "caution": "Some of these results are doubtful; see the notes after them.", "structure": {"cell": {"a": 3.283, "c": 3.052}, "sites": [["Mn", "1a", 0, 0, 0], ["Au", "1d", 0.5, 0.5, 0.5]], "relaxed_in": "r²SCAN", "starting_structure": "a calculated one from the Materials Project"}, "values": {"resistivity_300K_microohm_cm": 21, "resistivity_by_axis_300K_microohm_cm": {"a": 19, "c": 27}, "current_weighted_mean_free_path_300K_nm": 6.4, "size_of_the_currents_spin_polarisation_percent": 0, "carriers_by_spin": {"each": {"plasma_energy_eV": 3.3, "states_at_fermi_level_per_eV_per_atom": 0.25, "electron_phonon_coupling_lambda": 0.39, "transport_electron_phonon_coupling": 0.4}}}, "ground_state": {"method": "r²SCAN", "program": "dft", "energy_above_hull_meV_per_atom": 0, "magnetic_order": "antiferromagnetic"}, "notes_on_the_results": {"notes": ["The values aren't for the structure given, but for the one to which it relaxes again in PBEsol, where its volume is 5.5% smaller and its cell's proportions change by 3%. The moments within its atoms' spheres are 10% below the ground state's.", "The two spins conduct alike along every direction, so the current isn't polarised.", "Any mean free path isn't scaled to the converged plasma energies, and its convergence wasn't checked. With an eighth of the points on the mesh for the Fermi surface, the resistivity differs by up to 4%. For any spin that carries much of the current, the full mesh's density of states is within 3% of the converged one. The phonons' own mesh wasn't refined. At q = (0, 0, 0.25), q = (0.5, 0, 0), q = (0.5, 0, 0.25) and q = (0.5, 0.5, 0) in the reciprocal axes of the cell that is given, where a distortion would double the magnetic cell, the phonons are merely interpolated, so an instability there could be missed.", "The remaining notes are on the crystal's structure and ground state.", "The crystal's relaxation began in space group Pm-3m with 2 atoms in the primitive cell, and didn't keep that symmetry."]}, "run_times": {"this_property": ["PBEsol single point (4 atoms, 128 k-points, spin-polarised): 5 s on 4 vCPUs (AMD EPYC).", "PBEsol relaxation (4 atoms, 576 k-points, spin-polarised, 5 steps): 10 s on 4 vCPUs (AMD EPYC).", "PBEsol relaxation (4 atoms, 3,200 k-points, spin-polarised, 4 steps): 10 s on 16 vCPUs (Intel Xeon).", "PBEsol DFPT electron–phonon coupling with its ground state and Boltzmann resistivity (4 atoms, 486 k-points, 18-point q-mesh, 9,216-point fine k- and q-mesh, spin-polarised): 6.5 min on 60 vCPUs (Intel Xeon).", "Together these used 6.6 vCPU-hours."]}}